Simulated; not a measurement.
{"formula": "CaNb(BO3)2", "space_group": "R-3", "property": "magnetic ground state among collinear orders", "method": {"name": "r²SCAN", "program": "dft", "known_error": "On insulators without a U in our tests, it told rightly whether a magnet has a net moment or is an antiferromagnet in 124 of 135, missed measured ordered moments by 0.4 μB on average, and gave an order to 9 of 22 that really have none. Its competing phases and elements may have used any of our builds. Put on one zero, their energies agreed within 0.13 meV per atom in nine of ten, but about one magnetic run in fifty ended in another state."}, "notes": ["The moments are spins alone, and a site's is that within a sphere whose radius is about 0.4 of its atom's shortest bond. That holds only a third to three quarters of a 4d or 5d ion's spin."], "caution": "Some of these results are doubtful; see the notes after them.", "values": {"magnetic_order": "ferromagnetic", "kind_of_order_is_decided_in_this_method": false, "net_moment_μB_per_formula_unit": 1.0, "magnetisation_T": 0.11, "site_moments_μB": {"Nb": 0.49}, "list_of_orders_from_another_structure_or_filling": [{"order": "parallel spins", "energy_meV_per_magnetic_atom": 0}, {"order": "spins opposed in none of the Nb–Nb pairs at 4.84 Å, none at 4.89 Å and all at 6.01 Å", "energy_meV_per_magnetic_atom": 0.0}, {"order": "spins opposed in none of the Nb–Nb pairs at 4.84 Å, all at 4.89 Å and none at 6.01 Å", "energy_meV_per_magnetic_atom": 1.3}, {"order": "spins opposed in all of the Nb–Nb pairs at 4.84 Å, all at 4.89 Å and all at 6.01 Å", "energy_meV_per_magnetic_atom": 2.0}]}, "structure": {"cell": {"a": 4.891, "c": 16.04}, "sites": [["Ca", "3a", 0, 0, 0], ["Nb", "3b", 0, 0, 0.5], ["B", "6c", 0, 0, 0.2421], ["O", "18f", 0.0348, 0.2971, 0.2431]], "relaxed_in": "r²SCAN", "starting_structure": "a calculated one from the Open Quantum Materials Database"}, "ground_state": {"method": "r²SCAN", "program": "dft", "energy_above_hull_meV_per_atom": 64}, "notes_on_the_results": {"notes": ["By their coarse meshes of k-points, the list's energies can be several meV off.", "The runs in the list of orders had another structure, spin state or filling of the orbitals than the ground state, so their energies don't measure the coupling of its spins.", "The magnetic order is undecided, since the lowest states are too close to rank with confidence. One of them has opposed spins and no net moment, and the values are for another.", "This is the lowest state found from 13 collinear starts. The list's distances and energies, per Nb, are from rougher runs with fewer k-points, on one structure close to the final one. With the two compared states relaxed and with the full k-points, the best other state lies within 0.1 meV per Nb of it. In the rougher runs, an opposed order at 0.0 meV per Nb has a gap in r²SCAN that is 0.08 eV wider than parallel spins'. The list leaves out further states, from +2.3 up.", "Parallel spins gain 159 meV per Nb on leaving the crystal's symmetry, under which the electrons share a degenerate level's orbitals equally. That comes from filling some of those orbitals rather than others, together with the distortion, and mostly from the filling if the atoms hardly move.", "A distortion to a lower symmetry strains the crystal by up to 1.9% and shifts atoms by up to 0.03 Å, which is averaged out in the structure that is given. Before that averaging, Nb has 6 O (2 at 2.02, 2 at 2.08 and 2 at 2.10 Å).", "Without a U, the gap in r²SCAN of a compound with moments on an open d shell can be several times too narrow."]}}